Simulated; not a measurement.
{"formula": "La2Ni4CuSn3", "space_group": "P-4m2", "property": "electric field gradients and quadrupole couplings", "method": {"name": "r²SCAN", "program": "our DFT code", "known_error": "In our tests on 74 crystals, 83 quadrupole couplings of various elements lay typically 10% from the measured ones, and within 25% four times in five, though small ones can be far off."}, "notes": ["The gradients are for atoms at rest. Vzz is the tensor's principal value of largest size. A coupling is the size of eQVzz/h, for the isotope's tabulated quadrupole moment Q (Stone, IAEA, INDC(NDS)-0833, 2021). A site's number counts its element's sites in the structure's order.", "Spin–orbit coupling is left out, which can move the gradients at and beside Sn. In our tests it moved some heavy elements' by next to nothing, and Bi's in Bi₂Se₃ by over half."], "caution": "Some of these results are doubtful; see the notes after them.", "values": {"sites": {"La": {"Vzz_1e21_V_per_m2": -3.17, "asymmetry": 0.01, "isotope": "139La", "quadrupole_coupling_size_MHz": 15.8, "highest_NQR_line_MHz": 3.38}, "Ni1": {"Vzz_1e21_V_per_m2": null}, "Ni2": {"Vzz_1e21_V_per_m2": 0.75, "asymmetry": 0.0, "isotope": "61Ni", "quadrupole_coupling_size_MHz": 2.94, "highest_NQR_line_MHz": 1.47}, "Ni3": {"Vzz_1e21_V_per_m2": 1.72, "asymmetry": 0.56, "isotope": "61Ni", "quadrupole_coupling_size_MHz": 6.75, "highest_NQR_line_MHz": 3.54}, "Cu": {"Vzz_1e21_V_per_m2": 3.38, "asymmetry": 0.0, "Vzz_axis": "along c", "isotope": "63Cu", "quadrupole_coupling_size_MHz": 18.0, "highest_NQR_line_MHz": 8.99}, "Sn1": {"Vzz_1e21_V_per_m2": -3.99, "asymmetry": 0.0}, "Sn2": {"Vzz_1e21_V_per_m2": 0.81, "asymmetry": 0.99}}}, "structure": {"cell": {"a": 4.409, "c": 9.988}, "sites": [["La", "2g", 0, 0.5, 0.2522], ["Ni", "1a", 0, 0, 0], ["Ni", "1b", 0.5, 0.5, 0], ["Ni", "2g", 0, 0.5, 0.6207], ["Cu", "1c", 0.5, 0.5, 0.5], ["Sn", "1d", 0, 0, 0.5], ["Sn", "2g", 0, 0.5, 0.8733]], "relaxed_in": "r²SCAN", "starting_structure": "a calculated one from the Alexandria database"}, "ground_state": {"method": "r²SCAN", "program": "our DFT code", "energy_above_hull_meV_per_atom": 48, "magnetic_order": "none"}, "notes_on_the_results": {"notes": ["In 10²¹ V/m², Vzz comes out as −0.15 (asymmetry 0.00) at Ni1. That isn't given as a value, since it changes much with the k-points.", "By Löwdin's projections, Cu's d orbitals hold 9.75 electrons, and dxy + dx²−y² − (dxz + dyz)/2 − dz² is 0.00, with z along the axis of Vzz. These counts move charge from anions to cations, so they compare only between sites with like neighbours, and to about 0.03 electron. A positive imbalance makes Vzz more positive, but uneven p orbitals, which aren't counted, often outweigh it.", "The gradient at Ni2 and Ni3 is less sure than the known error says. In our repeats of gradients over 0.3 × 10²¹ V/m² that passed our other checks, our DFT code's and VASP's sizes differed by over a quarter at 17 of 48 sites of Ni and 12 of 44 of Ir, against 4% of all others.", "At La, Ni2, Ni3, Sn1 and Sn2, a coarser mesh of k-points may change the gradient by up to a quarter, or by 0.04 × 10²¹ V/m² where it is small.", "Where the asymmetry is near 1, Vzz's sign and axis say little."]}, "run_times": {"this_property": ["Our DFT code, r²SCAN single point with electric field gradients (10 atoms, 2,028 k-points): 1.9 min on 16 vCPUs (Intel Xeon).", "Our DFT code, r²SCAN single point with electric field gradients (10 atoms, 968 k-points): 2.3 min on 4 vCPUs (Intel Xeon).", "Our DFT code, r²SCAN single point (10 atoms, 486 k-points): 2.1 min on 4 vCPUs (Intel Xeon).", "Together these used 48 vCPU-minutes."]}}